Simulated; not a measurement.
{"material": "amorphous PrYO₃ on Ge", "family": "amorphous insulators on silicon, germanium and other cubic channels", "design": {"channel": "Ge", "host": "Y", "guest": "Pr", "share": 0.5, "nitrogen": 0}, "what": "one periodic stack of amorphous PrYO₃ and Ge(001), with two interfaces", "formula": "Pr23Y23Ge88O85", "method": "A stack is periodic, with two abrupt interfaces on Ge(001), and has no native oxide, interlayer, hydrogen or fixed charge. The insulator has just enough extra anions to take the electrons of the faces' cut bonds. The insulator was melted and quenched between the faces by the learned potential PET-MAD, with every mass set to 25 u, under restraints that keep the channel whole, its back bonds free of anions, the anions apart and the film unpolarised. Then r²SCAN relaxed it for up to about eight steps at one k-point, with the channel's inner planes held, and lined up the two sides by the potentials at their atoms. The insulator's edges are medians over 6 cells of the glass alone, which PET-MAD quenched and r²SCAN relaxed. They are from PBE0 with 1/ε∞ of exact exchange, in one snapshot of PET-MAD's zero-point and 300 K vibrations. The channel's edges are HSE06's at r²SCAN's lattice, with the valence edge raised as spin–orbit coupling raises r²SCAN's. The code is our DFT code, but for the channel's lattice and spin–orbit shift and the glass's ε∞, which are VASP's.", "check_against_measurements": {"summary": "This method failed its check, against internal photoemission from one group on 12 channels and photoemission from seven groups on silicon. Between channels, a change in the insulator's conduction edge over the channel's valence edge was 0.68 eV off (root mean square), where 0.5 was allowed and predicting no change gives 0.70. A change of insulator was 0.69 eV off for electrons, against 0.64, and 0.87 for holes, against 0.92. Without silica, both were about twice as far off as predicting no change. Against internal photoemission, the conduction edges of insulators other than silica lay 0.5 eV too low on silicon, on average, and 0.5 eV too high on germanium. Barriers for holes were 0.7 eV too high on average, and Al₂O₃'s and HfO₂'s on silicon 0.9 to 2.3 eV too high. Nine of the alloy channels weren't compared, SiGe among them. The channel's gap, which the barrier for electrons subtracts, is unchecked, as are the density, the permittivity and the bonds.", "properties": {}}, "known_limit": "Where our DFT code holds a lanthanide's 4f shell in the core, it uses pslibrary's PAW files with an added f projector. That projector was set by agreement with VASP, so a repeat in VASP isn't wholly independent.", "caveats": ["The potential feels no long-range field, and it sets where the ions near the interface end up, and so the interface's dipole. Melting eight pairs again in r²SCAN moved their mean barriers by up to 0.7 eV, and the standard errors leave that out.", "A stack has a gap if r²SCAN gives it over 0.3 eV at its one k-point. The others are averaged in, and the mean is unsound if they are the majority.", "The learned potential treated Pr as La. DFT has Pr with its 4f shell in the core, so the edges leave out any 4f levels.", "By our own rule, a cell is partly crystallised if its cations' strongest Bragg peak is over half a perfect crystal's. Glassy ones have 0.15 to 0.4 of it, and some lie between.", "The hybrid's gaps of these glasses can miss those of real films by about 2 eV either way. Silica's is 9.9 eV against a measured 8.9 (Afanas'ev and Stesmans, 2000)."], "this_stack": {"electron_barrier_ev": 2.346, "hole_barrier_ev": 2.415, "r2scan_gap_at_one_k_point_ev": 0.475}, "mean_of_all_stacks": {"electron_barrier_ev": 2.658, "hole_barrier_ev": 2.106, "percent_with_a_gap": 90.0}, "partly_crystallised": false, "strongest_bragg_peak_of_the_cations": 0.413, "mean_atom_of_the_channel_faces": {"bonds_to_insulator_anions": 2.062, "bonds_to_insulator_cations": 0.0, "bonds_along_the_face": 0.0, "share_with_under_four_bonds": 0.062}, "largest_force_left_ev_angstrom": 0.24, "quench_ps": 14.1, "structure_from_learned_potential": {"lattice_angstrom": [[11.361, 0.0, 0.0], [0.0, 11.361, 0.0], [0.0, 0.0, 33.349]], "sites_fractional": [["Ge", 0.9961, 0.987, 0.4199], ["Ge", 0.3404, 0.2536, 0.4516], ["Ge", 0.0409, 0.5006, 0.4209], ["Ge", 0.2342, 0.7317, 0.4277], ["Ge", 0.5205, 0.0193, 0.4219], ["Ge", 0.7242, 0.2346, 0.4286], ["Ge", 0.5804, 0.5717, 0.4208], ["Ge", 0.7775, 0.7567, 0.4225], ["Ge", 0.1561, 0.35, 0.3848], ["Ge", 0.38, 0.1463, 0.3859], ["Ge", 0.1356, 0.8721, 0.3808], ["Ge", 0.3854, 0.619, 0.3881], ["Ge", 0.6212, 0.3811, 0.3855], ["Ge", 0.8757, 0.1357, 0.3845], ["Ge", 0.6311, 0.872, 0.3828], ["Ge", 0.8877, 0.6132, 0.3819], ["Ge", 0.0045, 0.2579, 0.3414], ["Ge", 0.2562, 0.0085, 0.3425], ["Ge", 0.003, 0.7499, 0.34], ["Ge", 0.2539, 0.4989, 0.3424], ["Ge", 0.5031, 0.2586, 0.3406], ["Ge", 0.7541, 0.0039, 0.3417], ["Ge", 0.4969, 0.7497, 0.3421], ["Ge", 0.7515, 0.4964, 0.3409], ["Ge", 0.125, 0.125, 0.2981], ["Ge", 0.375, 0.375, 0.2981], ["Ge", 0.125, 0.625, 0.2981], ["Ge", 0.375, 0.875, 0.2981], ["Ge", 0.625, 0.125, 0.2981], ["Ge", 0.875, 0.375, 0.2981], ["Ge", 0.625, 0.625, 0.2981], ["Ge", 0.875, 0.875, 0.2981], ["Ge", 0.0, 0.0, 0.2555], ["Ge", 0.25, 0.25, 0.2555], ["Ge", 0.0, 0.5, 0.2555], ["Ge", 0.25, 0.75, 0.2555], ["Ge", 0.5, 0.0, 0.2555], ["Ge", 0.75, 0.25, 0.2555], ["Ge", 0.5, 0.5, 0.2555], ["Ge", 0.75, 0.75, 0.2555], ["Ge", 0.125, 0.375, 0.2129], ["Ge", 0.375, 0.125, 0.2129], ["Ge", 0.125, 0.875, 0.2129], ["Ge", 0.375, 0.625, 0.2129], ["Ge", 0.625, 0.375, 0.2129], ["Ge", 0.875, 0.125, 0.2129], ["Ge", 0.625, 0.875, 0.2129], ["Ge", 0.875, 0.625, 0.2129], ["Ge", 0.0, 0.25, 0.1703], ["Ge", 0.25, 0.0, 0.1703], ["Ge", 0.0, 0.75, 0.1703], ["Ge", 0.25, 0.5, 0.1703], ["Ge", 0.5, 0.25, 0.1703], ["Ge", 0.75, 0.0, 0.1703], ["Ge", 0.5, 0.75, 0.1703], ["Ge", 0.75, 0.5, 0.1703], ["Ge", 0.125, 0.125, 0.1277], ["Ge", 0.375, 0.375, 0.1277], ["Ge", 0.125, 0.625, 0.1277], ["Ge", 0.375, 0.875, 0.1277], ["Ge", 0.625, 0.125, 0.1277], ["Ge", 0.875, 0.375, 0.1277], ["Ge", 0.625, 0.625, 0.1277], ["Ge", 0.875, 0.875, 0.1277], ["Ge", 0.0027, 0.001, 0.0827], ["Ge", 0.2571, 0.2449, 0.0816], ["Ge", 0.0067, 0.4924, 0.0847], ["Ge", 0.251, 0.7494, 0.0847], ["Ge", 0.499, 0.0015, 0.084], ["Ge", 0.755, 0.2475, 0.085], ["Ge", 0.5017, 0.5008, 0.0828], ["Ge", 0.7503, 0.7473, 0.0838], ["Ge", 0.1325, 0.375, 0.0377], ["Ge", 0.3663, 0.1041, 0.0371], ["Ge", 0.1229, 0.8666, 0.0409], ["Ge", 0.3775, 0.6328, 0.0397], ["Ge", 0.6312, 0.3694, 0.0425], ["Ge", 0.8834, 0.132, 0.0393], ["Ge", 0.6271, 0.876, 0.0415], ["Ge", 0.8723, 0.6092, 0.0446], ["Ge", 0.9878, 0.2737, 0.9922], ["Ge", 0.2441, 0.9464, 0.9859], ["Ge", 0.0038, 0.7194, 0.0028], ["Ge", 0.2401, 0.5252, 0.9953], ["Ge", 0.5239, 0.2251, 0.0023], ["Ge", 0.7428, 0.0136, 0.0001], ["Ge", 0.4863, 0.7766, 0.9954], ["Ge", 0.7697, 0.4758, 0.998], ["O", 0.4266, 0.6595, 0.5359], ["Pr", 0.1364, 0.5709, 0.6562], ["Y", 0.4174, 0.4673, 0.505], ["O", 0.3621, 0.5459, 0.6265], ["O", 0.0287, 0.8566, 0.8813], ["O", 0.1244, 0.6284, 0.9812], ["O", 0.6316, 0.1124, 0.4464], ["Y", 0.6193, 0.9121, 0.8149], ["O", 0.6783, 0.2276, 0.6764], ["O", 0.2721, 0.7289, 0.8756], ["O", 0.9928, 0.441, 0.4675], ["O", 0.5009, 0.4913, 0.8803], ["O", 0.4203, 0.5306, 0.8015], ["O", 0.3696, 0.0414, 0.5459], ["O", 0.6323, 0.8788, 0.884], ["O", 0.1324, 0.0429, 0.7903], ["Y", 0.0365, 0.0232, 0.9165], ["Y", 0.847, 0.1363, 0.6865], ["O", 0.0265, 0.2335, 0.9426], ["Pr", 0.7498, 0.737, 0.9188], ["O", 0.5734, 0.5499, 0.4748], ["Pr", 0.7931, 0.5983, 0.6813], ["Y", 0.5895, 0.7504, 0.5087], ["O", 0.9327, 0.5316, 0.6343], ["O", 0.5668, 0.9539, 0.6307], ["O", 0.0205, 0.5502, 0.7138], ["O", 0.0099, 0.6797, 0.5236], ["Pr", 0.8876, 0.6617, 0.5823], ["O", 0.7996, 0.9755, 0.7962], ["Pr", 0.6034, 0.2879, 0.6166], ["O", 0.6244, 0.9226, 0.5319], ["O", 0.105, 0.7067, 0.6043], ["O", 0.0512, 0.7874, 0.7052], ["O", 0.4098, 0.2306, 0.6185], ["Pr", 0.9632, 0.5686, 0.8309], ["Pr", 0.9604, 0.9291, 0.7584], ["O", 0.5269, 0.7148, 0.9474], ["O", 0.1187, 0.629, 0.4372], ["Y", 0.14, 0.67, 0.7502], ["O", 0.0537, 0.2332, 0.5515], ["O", 0.8876, 0.8747, 0.4338], ["O", 0.6842, 0.6523, 0.5528], ["Pr", 0.4927, 0.2591, 0.8455], ["O", 0.82, 0.9444, 0.7022], ["O", 0.1512, 0.3753, 0.6303], ["O", 0.8727, 0.3769, 0.9726], ["Pr", 0.9791, 0.3729, 0.7401], ["O", 0.0551, 0.9946, 0.4689], ["O", 0.3089, 0.5024, 0.9482], ["Y", 0.3111, 0.382, 0.5954], ["O", 0.4506, 0.1006, 0.9026], ["O", 0.6079, 0.7141, 0.8053], ["O", 0.159, 0.504, 0.7944], ["O", 0.0282, 0.051, 0.7016], ["Pr", 0.7974, 0.1764, 0.8172], ["O", 0.6263, 0.5083, 0.6412], ["Pr", 0.9948, 0.8929, 0.6548], ["O", 0.1502, 0.0514, 0.6224], ["O", 0.1346, 0.9007, 0.5391], ["Y", 0.1095, 0.7175, 0.9172], ["O", 0.2891, 0.3167, 0.8705], ["Y", 0.8876, 0.3114, 0.8995], ["Y", 0.7214, 0.9767, 0.5872], ["Pr", 0.3386, 0.0294, 0.7565], ["O", 0.8919, 0.1226, 0.8841], ["O", 0.4112, 0.9061, 0.8302], ["O", 0.8141, 0.776, 0.637], ["Y", 0.1519, 0.1793, 0.6796], ["O", 0.643, 0.1467, 0.5697], ["O", 0.1705, 0.2985, 0.7325], ["Pr", 0.1551, 0.2178, 0.827], ["O", 0.5225, 0.9232, 0.751], ["O", 0.8685, 0.4546, 0.5567], ["O", 0.1741, 0.0833, 0.8772], ["O", 0.4005, 0.9008, 0.9766], ["Pr", 0.3679, 0.0347, 0.6185], ["O", 0.7902, 0.9585, 0.9532], ["Pr", 0.63, 0.8883, 0.6916], ["Y", 0.6179, 0.5378, 0.8306], ["Y", 0.5359, 0.0945, 0.5174], ["O", 0.9378, 0.7425, 0.9552], ["O", 0.6361, 0.353, 0.8026], ["O", 0.0302, 0.7488, 0.7971], ["Y", 0.1862, 0.7111, 0.544], ["O", 0.5736, 0.6926, 0.7033], ["O", 0.1957, 0.8719, 0.9418], ["Pr", 0.9594, 0.338, 0.6069], ["O", 0.8255, 0.2188, 0.7487], ["Pr", 0.1793, 0.8787, 0.8325], ["O", 0.2401, 0.4534, 0.5384], ["O", 0.2989, 0.582, 0.7175], ["Pr", 0.4203, 0.8763, 0.8972], ["O", 0.3494, 0.227, 0.7931], ["O", 0.0798, 0.5572, 0.8811], ["O", 0.1849, 0.0808, 0.9674], ["Pr", 0.2862, 0.5277, 0.8582], ["O", 0.2529, 0.7893, 0.4763], ["O", 0.4944, 0.4208, 0.5644], ["Y", 0.9537, 0.8464, 0.5004], ["O", 0.443, 0.9777, 0.4657], ["O", 0.888, 0.9144, 0.5553], ["Pr", 0.443, 0.7208, 0.7672], ["Pr", 0.8007, 0.4929, 0.4971], ["O", 0.637, 0.1255, 0.9808], ["O", 0.8809, 0.0855, 0.618], ["Pr", 0.6696, 0.0837, 0.9078], ["Y", 0.1273, 0.3383, 0.5025], ["O", 0.6151, 0.1008, 0.8341], ["Y", 0.0316, 0.0516, 0.5721], ["O", 0.7069, 0.2763, 0.8863], ["O", 0.7797, 0.4672, 0.7305], ["O", 0.2862, 0.4002, 0.4576], ["Y", 0.5311, 0.5906, 0.5886], ["O", 0.4578, 0.2663, 0.487], ["O", 0.7004, 0.5453, 0.957], ["O", 0.2637, 0.8189, 0.7667], ["O", 0.7695, 0.7242, 0.4751], ["O", 0.9695, 0.2819, 0.6761], ["Y", 0.3174, 0.4063, 0.7578], ["Y", 0.5086, 0.5012, 0.9426], ["Y", 0.6562, 0.3285, 0.7359], ["O", 0.7627, 0.3093, 0.4716], ["O", 0.7808, 0.6045, 0.8656], ["O", 0.2241, 0.1779, 0.4769], ["O", 0.3151, 0.0705, 0.6908], ["O", 0.4802, 0.3105, 0.9597], ["Y", 0.2546, 0.9857, 0.4955], ["Pr", 0.2999, 0.2088, 0.9294], ["O", 0.477, 0.3908, 0.719], ["Y", 0.466, 0.5445, 0.683], ["O", 0.9517, 0.3414, 0.8357]]}, "structure_after_r2scan": {"lattice_angstrom": [[11.361, 0.0, 0.0], [0.0, 11.361, 0.0], [0.0, 0.0, 33.349]], "sites_fractional": [["Ge", 0.9835, 0.9819, 0.4232], ["Ge", 0.3176, 0.2471, 0.4527], ["Ge", 0.0243, 0.5092, 0.4252], ["Ge", 0.2227, 0.7317, 0.43], ["Ge", 0.508, 0.0207, 0.4244], ["Ge", 0.7106, 0.2356, 0.4315], ["Ge", 0.5705, 0.5678, 0.4228], ["Ge", 0.7645, 0.7572, 0.4246], ["Ge", 0.13, 0.3737, 0.3813], ["Ge", 0.3686, 0.1452, 0.3856], ["Ge", 0.1258, 0.8728, 0.383], ["Ge", 0.3775, 0.6229, 0.3904], ["Ge", 0.6137, 0.3792, 0.3864], ["Ge", 0.8658, 0.1331, 0.3884], ["Ge", 0.6219, 0.8744, 0.3836], ["Ge", 0.8763, 0.6174, 0.3821], ["Ge", 0.9973, 0.2475, 0.3423], ["Ge", 0.2506, 0.0034, 0.3426], ["Ge", 0.0006, 0.7478, 0.3407], ["Ge", 0.2565, 0.503, 0.3426], ["Ge", 0.4999, 0.255, 0.3409], ["Ge", 0.7509, 0.0024, 0.3425], ["Ge", 0.4933, 0.7474, 0.3424], ["Ge", 0.7474, 0.4919, 0.3414], ["Ge", 0.125, 0.125, 0.2981], ["Ge", 0.375, 0.375, 0.2981], ["Ge", 0.125, 0.625, 0.2981], ["Ge", 0.375, 0.875, 0.2981], ["Ge", 0.625, 0.125, 0.2981], ["Ge", 0.875, 0.375, 0.2981], ["Ge", 0.625, 0.625, 0.2981], ["Ge", 0.875, 0.875, 0.2981], ["Ge", 0.0, 0.0, 0.2555], ["Ge", 0.25, 0.25, 0.2555], ["Ge", 0.0, 0.5, 0.2555], ["Ge", 0.25, 0.75, 0.2555], ["Ge", 0.5, 0.0, 0.2555], ["Ge", 0.75, 0.25, 0.2555], ["Ge", 0.5, 0.5, 0.2555], ["Ge", 0.75, 0.75, 0.2555], ["Ge", 0.125, 0.375, 0.2129], ["Ge", 0.375, 0.125, 0.2129], ["Ge", 0.125, 0.875, 0.2129], ["Ge", 0.375, 0.625, 0.2129], ["Ge", 0.625, 0.375, 0.2129], ["Ge", 0.875, 0.125, 0.2129], ["Ge", 0.625, 0.875, 0.2129], ["Ge", 0.875, 0.625, 0.2129], ["Ge", 0.0, 0.25, 0.1703], ["Ge", 0.25, 0.0, 0.1703], ["Ge", 0.0, 0.75, 0.1703], ["Ge", 0.25, 0.5, 0.1703], ["Ge", 0.5, 0.25, 0.1703], ["Ge", 0.75, 0.0, 0.1703], ["Ge", 0.5, 0.75, 0.1703], ["Ge", 0.75, 0.5, 0.1703], ["Ge", 0.125, 0.125, 0.1277], ["Ge", 0.375, 0.375, 0.1277], ["Ge", 0.125, 0.625, 0.1277], ["Ge", 0.375, 0.875, 0.1277], ["Ge", 0.625, 0.125, 0.1277], ["Ge", 0.875, 0.375, 0.1277], ["Ge", 0.625, 0.625, 0.1277], ["Ge", 0.875, 0.875, 0.1277], ["Ge", 0.0023, 0.0009, 0.0832], ["Ge", 0.2549, 0.2446, 0.0821], ["Ge", 0.0053, 0.4924, 0.0851], ["Ge", 0.2484, 0.7498, 0.0855], ["Ge", 0.499, 0.9992, 0.0838], ["Ge", 0.7528, 0.2487, 0.0857], ["Ge", 0.5001, 0.5006, 0.0837], ["Ge", 0.7497, 0.7479, 0.0851], ["Ge", 0.1287, 0.3732, 0.0376], ["Ge", 0.3593, 0.0999, 0.0382], ["Ge", 0.1185, 0.8637, 0.0413], ["Ge", 0.3747, 0.6318, 0.0412], ["Ge", 0.6221, 0.3647, 0.0432], ["Ge", 0.8794, 0.1316, 0.0405], ["Ge", 0.6286, 0.8728, 0.0412], ["Ge", 0.8645, 0.6058, 0.0461], ["Ge", 0.9778, 0.2747, 0.9936], ["Ge", 0.2451, 0.9374, 0.9875], ["Ge", 0.993, 0.7169, 0.0047], ["Ge", 0.2335, 0.5279, 0.9974], ["Ge", 0.5103, 0.2213, 0.0033], ["Ge", 0.7381, 0.0186, 0.0009], ["Ge", 0.4848, 0.7728, 0.9971], ["Ge", 0.7585, 0.4738, 1.0], ["O", 0.4082, 0.6487, 0.5366], ["Pr", 0.1326, 0.5563, 0.6562], ["Y", 0.3944, 0.4616, 0.5047], ["O", 0.3374, 0.5334, 0.6267], ["O", 0.0245, 0.8543, 0.8877], ["O", 0.1117, 0.6233, 0.9845], ["O", 0.6191, 0.112, 0.4487], ["Y", 0.598, 0.9093, 0.8174], ["O", 0.6617, 0.2289, 0.6794], ["O", 0.26, 0.7195, 0.8759], ["O", 0.9728, 0.4428, 0.4697], ["O", 0.4835, 0.4783, 0.8805], ["O", 0.4011, 0.522, 0.8024], ["O", 0.3492, 0.038, 0.5481], ["O", 0.6191, 0.8735, 0.8878], ["O", 0.1117, 0.0326, 0.792], ["Y", 0.0056, 0.0234, 0.9175], ["Y", 0.8239, 0.1311, 0.6897], ["O", 0.0128, 0.2304, 0.9443], ["Pr", 0.7368, 0.7274, 0.9196], ["O", 0.5577, 0.5425, 0.4766], ["Pr", 0.8345, 0.6145, 0.6926], ["Y", 0.5698, 0.7425, 0.5109], ["O", 0.9234, 0.5262, 0.6384], ["O", 0.5431, 0.9489, 0.6331], ["O", 0.0151, 0.5352, 0.7155], ["O", 0.9867, 0.6724, 0.5265], ["Pr", 0.8694, 0.6522, 0.5863], ["O", 0.778, 0.9741, 0.7999], ["Pr", 0.5746, 0.2779, 0.62], ["O", 0.602, 0.9151, 0.5347], ["O", 0.091, 0.6976, 0.6064], ["O", 0.9881, 0.7663, 0.7114], ["O", 0.3812, 0.2226, 0.6221], ["Pr", 0.9516, 0.5619, 0.8336], ["Pr", 0.9393, 0.9236, 0.7619], ["O", 0.5183, 0.709, 0.9491], ["O", 0.1084, 0.6296, 0.4428], ["Y", 0.1191, 0.6642, 0.7524], ["O", 0.0386, 0.2276, 0.5557], ["O", 0.8742, 0.871, 0.4373], ["O", 0.6674, 0.6414, 0.5538], ["Pr", 0.4707, 0.2558, 0.8453], ["O", 0.7938, 0.941, 0.7051], ["O", 0.1337, 0.3647, 0.632], ["O", 0.8623, 0.3758, 0.9749], ["Pr", 0.964, 0.3594, 0.744], ["O", 0.0377, 0.9901, 0.4728], ["O", 0.2999, 0.5085, 0.9502], ["Y", 0.288, 0.3687, 0.5943], ["O", 0.4332, 0.0837, 0.9081], ["O", 0.583, 0.711, 0.8098], ["O", 0.1396, 0.4977, 0.7964], ["O", 0.0063, 0.0393, 0.7054], ["Pr", 0.7722, 0.1765, 0.8191], ["O", 0.5889, 0.4837, 0.6398], ["Pr", 0.9647, 0.8907, 0.6578], ["O", 0.1264, 0.0334, 0.6257], ["O", 0.1144, 0.8913, 0.5408], ["Y", 0.1068, 0.7113, 0.9199], ["O", 0.2714, 0.3102, 0.8718], ["Y", 0.8723, 0.3096, 0.8998], ["Y", 0.6998, 0.9706, 0.5894], ["Pr", 0.3172, 0.0211, 0.7588], ["O", 0.8733, 0.1231, 0.8836], ["O", 0.3848, 0.9071, 0.8328], ["O", 0.7974, 0.7679, 0.641], ["Y", 0.1313, 0.1661, 0.6823], ["O", 0.6257, 0.1399, 0.5716], ["O", 0.1534, 0.2802, 0.7372], ["Pr", 0.1374, 0.2114, 0.8268], ["O", 0.5022, 0.9177, 0.7542], ["O", 0.8497, 0.451, 0.5609], ["O", 0.153, 0.0807, 0.8793], ["O", 0.4099, 0.9075, 0.9841], ["Pr", 0.3468, 0.0268, 0.6215], ["O", 0.7925, 0.9731, 0.9539], ["Pr", 0.6052, 0.8789, 0.694], ["Y", 0.5997, 0.5321, 0.831], ["Y", 0.5161, 0.0899, 0.52], ["O", 0.927, 0.7408, 0.9574], ["O", 0.6181, 0.3453, 0.8041], ["O", 0.0135, 0.7422, 0.801], ["Y", 0.1651, 0.7016, 0.546], ["O", 0.534, 0.6917, 0.7068], ["O", 0.2286, 0.8405, 0.9462], ["Pr", 0.9407, 0.3326, 0.6106], ["O", 0.8061, 0.2177, 0.751], ["Pr", 0.1671, 0.8744, 0.8349], ["O", 0.2172, 0.4448, 0.538], ["O", 0.2766, 0.5734, 0.718], ["Pr", 0.4068, 0.8653, 0.9008], ["O", 0.3321, 0.2174, 0.7943], ["O", 0.0668, 0.5505, 0.8853], ["O", 0.1639, 0.0567, 0.9666], ["Pr", 0.2694, 0.5193, 0.859], ["O", 0.2452, 0.7868, 0.4786], ["O", 0.468, 0.4061, 0.5634], ["Y", 0.9353, 0.8403, 0.504], ["O", 0.4278, 0.9788, 0.4672], ["O", 0.8689, 0.9056, 0.5593], ["Pr", 0.4228, 0.7142, 0.7677], ["Pr", 0.781, 0.494, 0.5006], ["O", 0.6269, 0.1256, 0.9826], ["O", 0.8638, 0.0739, 0.6218], ["Pr", 0.6495, 0.08, 0.9095], ["Y", 0.1016, 0.33, 0.5043], ["O", 0.5937, 0.0958, 0.8391], ["Y", 0.0132, 0.0433, 0.5744], ["O", 0.6919, 0.2762, 0.8898], ["O", 0.7723, 0.4745, 0.7375], ["O", 0.2602, 0.3922, 0.4572], ["Y", 0.5118, 0.5729, 0.5883], ["O", 0.4357, 0.2596, 0.4871], ["O", 0.6867, 0.5415, 0.9593], ["O", 0.2413, 0.8132, 0.7666], ["O", 0.751, 0.7186, 0.4765], ["O", 0.9523, 0.2716, 0.6797], ["Y", 0.2995, 0.4, 0.7584], ["Y", 0.4962, 0.4898, 0.9425], ["Y", 0.6455, 0.3364, 0.7367], ["O", 0.7471, 0.3088, 0.4749], ["O", 0.7646, 0.5945, 0.8677], ["O", 0.2029, 0.1707, 0.4779], ["O", 0.2942, 0.0578, 0.6922], ["O", 0.4562, 0.3029, 0.9616], ["Y", 0.2369, 0.9797, 0.4979], ["Pr", 0.2764, 0.191, 0.9283], ["O", 0.4621, 0.391, 0.7226], ["Y", 0.4491, 0.5363, 0.683], ["O", 0.9369, 0.3338, 0.8343]]}, "definitions": "The barrier for holes is the channel's valence edge less the insulator's, and that for electrons is the insulator's conduction edge less the channel's. By our own rule, the glass's valence edge passes over one filled level for every 20 anions, which in oxides usually puts it 0.2 to 0.7 eV under the highest, and with nitrogen can put it further. Its conduction edge passes over up to as many empty levels that are spread over fewer than ten atoms.", "run_times": ["r²SCAN and HSE06 on the channel's crystal in our DFT code (8 atoms): 44 s on 16 vCPUs (Intel Xeon).", "melt, quench and vibrations of the glass with PET-MAD, 6 runs (95 atoms): 1,879 to 1,915 s each on 4 vCPUs (AMD EPYC).", "r²SCAN relaxation of the glass in our DFT code, 6 runs (95 atoms): 164 to 748 s each on 16 vCPUs (AMD EPYC, Intel Xeon).", "levels of the glass in our DFT code, once with HSE06 and twice with dielectric-dependent PBE0, 6 runs (95 atoms): 259 to 414 s each on 16 vCPUs (AMD EPYC).", "melt and quench of the insulator on the channel with PET-MAD, 10 runs (219 atoms): 438 to 1,446 s each on 16 vCPUs (AMD EPYC, Intel Xeon).", "r²SCAN relaxation of the stack in our DFT code, 10 runs (219 atoms): 310 to 546 s each on 16 vCPUs (AMD EPYC, Intel Xeon)."]}